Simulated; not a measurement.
{"formula": "Y2S3", "space_group": "Pnma", "property": "point defect", "of": {"defect": "interstitial Li"}, "method": {"name": "HSE06 supercell at one k-point, with the atoms held where r²SCAN left them after a search in PBEsol, and corrected for its size", "program": "VASP 6.6.1, with our DFT code for the band gap and the permittivities, and pydefect 0.10.1 for the correction"}, "notes": ["Charges from +1 to −1 were calculated, in a supercell of 60 atoms whose images lie 10.5 Å apart. There, at one mean-value k-point, away from Γ, VASP relaxed eight defect structures with PBEsol, and then, with r²SCAN, the best at each charge that the defect held. A relaxation stops, often at its first step in the second functional, once it is predicted to gain under 4 meV more in the first or 8 meV in the second, and that gain is counted. One that runs out of steps may have up to 50 meV left. The size correction (after Kumagai and Oba) uses a static permittivity of 16.5 to 18.2 by axis.", "Only its likeliest places were calculated, so a lower one may have been missed. Only the nearest neighbours are listed, so longer bonds may be left out.", "A shallow level's depth isn't the hybrid's own, since the model takes its mass and permittivity from the study in r²SCAN.", "The remaining notes are on the crystal's structure and ground state.", "A real form can lie above another if it is made at high pressure or temperature. DFT can also misrank two forms, as r²SCAN puts rutile above anatase, and hcp Co above bcc."], "caution": "Some of these results are doubtful; see the notes after them.", "structure": {"cell": {"a": 10.638, "b": 3.872, "c": 10.512}, "sites": [["Y", "4c", 0.0099, 0.25, 0.1869], ["Y", "4c", 0.1916, 0.25, 0.5046], ["S", "4c", 0.1188, 0.25, 0.9445], ["S", "4c", 0.273, 0.25, 0.1949], ["S", "4c", 0.4535, 0.25, 0.8729]], "relaxed_in": "r²SCAN", "starting_structure": "a calculated one from the Materials Project"}, "values": {"host_band_gap_eV": 1.45, "stable_charges": [1, 0], "transition_levels": [{"charges": "+1/0", "above_valence_band_eV": 1.43, "below_conduction_band_eV": 0.02, "kind": "shallow donor"}]}, "ground_state": {"method": "r²SCAN", "program": "our DFT code", "energy_above_hull_meV_per_atom": 17, "magnetic_order": "none"}, "notes_on_the_results": {"notes": ["VASP then ran HSE06 on two of the defect's structures and on the perfect cell, with the atoms held. Those are the states that were stable in r²SCAN or might become so, and the hybrid hasn't tested any other charge. The valence-band top is the perfect cell's highest level, moved by r²SCAN's step from its k-point to the true top, and the gap of 1.5 eV is HSE06's by our DFT code.", "As the Fermi level rises through the gap, the defect's charge goes from +1 to 0. (+1/0) is shallow: no deeper state of its electron was found, and a hydrogen-like model with a calculated band mass of 0.47 free-electron masses binds it by roughly 0.022 eV. No negative state was found to be stable in the gap.", "Counting from the valence-band top, the study from r²SCAN's energies, in the same gap, has (+1/0) shallow, about 0.022 eV from the conduction-band bottom by a hydrogen-like model.", "At a charge of +1, it has 4 S at 2.23 to 2.33 Å.", "In HSE06 some of the charge is in a band at a charge of 0, so that state is left out.", "These further numbers aren't settled. A state at a charge of 0 isn't counted, since some of the charge is in a band. If it is counted, then by HSE06's own states, at +1 and 0, (+1/0) lies 0.24 eV inside the conduction band. The energy of so spread an electron depends on the cell. At its one k-point, the perfect crystal's lowest empty level lies 0.46 eV above the conduction-band bottom, and the electron gains up to 0.10 eV by exchange with itself.", "The remaining notes are on the crystal's structure and ground state.", "The crystal lies 17 meV per atom above another structure of this formula, one built by analogy with a form of Tm₂S₃, in space group Ia-3.", "Another structure of this formula, a measured one (COD 4030479) in space group P2_1/m, lies 7 meV per atom below the crystal.", "At its size, the gap in r²SCAN is typically 20 to 40% too narrow, by our tests, and can be under half the real one."], "on_the_method": {"known_error": "This sort of defect wasn't checked systematically, but donors' levels deeper than 0.1 eV were 0.3 eV from measured ones on average, and anion vacancies' 0.5 eV."}}, "run_times": {"this_property": ["Our DFT code, r²SCAN single point (20 atoms, 24 k-points): 11 s on 4 vCPUs (Intel Xeon).", "Our DFT code, HSE06 single point (20 atoms, 32 k-points): 57 s on 32 vCPUs (Intel Xeon).", "Our DFT code, r²SCAN single point with band energies (20 atoms, 48 k-points, bands at 4 k-points): 18 s on 4 vCPUs (Intel Xeon).", "Our DFT code, r²SCAN DFPT Γ-point phonons, permittivity and Born charges with their ground state (20 atoms, 72 k-points, further k-points of its own for the field's response): 2.7 min on 16 vCPUs (AMD EPYC).", "pydefect, finite-size charge corrections, 9 runs: 2 to 4 s each on 4 vCPUs, summing to 22 s.", "Its runs, timed or not, include those on the perfect crystal, and the semilocal search for the defect's structures."]}}